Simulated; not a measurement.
{"material": "amorphous SiO₂/largely crystalline HfO₂ with an oxide layer of 75% Ti and 25% Y", "family": "dipole layers between amorphous silica and largely crystalline hafnia", "design": {"dopant": "Ti", "codopant": "Y", "share": 25}, "added_cations_1e14_per_cm2": {"Ti": 5.44, "Y": 1.81}, "method": "Learned potentials made this structure. NEP89 quenched the two films, and PET-MAD relaxed them, and then, with every mass set to 25 u, melted the middle of the stack at 5000 K, held it at 3200 K for 4.5 ps, cooled it to 1400 K in 9 ps and then to 100 K, and relaxed it. r²SCAN at 500 eV (PAW, Γ point, dipole correction) then relaxed it for up to 12 steps, towards 0.12 eV/Å. Atoms tagged 0 stayed where the potentials put them, and those tagged 2 moved as one body. The undoped stacks' and crystalline oxides' values were calculated beforehand in the DFT code, with the same PAW files. A threshold shift is the vacuum step of a blank, which is the same stack with a layer of HfO₂, less this stack's.", "check_against_measurements": "This method missed its check: for six elements, differences between mean shifts were 0.32 V off, where 0.25 was allowed and predicting no change gives 0.44. That supports a large change's direction, and not its size. The other quantities are unchecked. Measured with Ti alone, in other stacks: about +0.25 V for 1 nm of its oxide (Maeng et al., Applied Physics Letters 96, 082905, 2010). Measured with Y alone, in other stacks: −0.14 V for 0.1 nm of its oxide, and −0.22 V for 0.7 nm (Zheng et al., IEEE Transactions on Electron Devices, 2022).", "limits": "There is no silicon channel, gate metal or fixed charge, and the layer was put at the interface by hand. The potentials have no explicit long-range electrostatics. PET-MAD's energies favour large dipoles more than r²SCAN's do, so it probably exaggerates differences between layers. The slab's free faces can set its gap. The melt's height is fixed by an assumed volume for each oxide, which the added thickness mostly repeats.", "note": "This is one small glass. Its step scatters from glass to glass by 0.6 to 1.2 V, depending on the layer, so only the mean of many is a prediction. A state's shares are as the DFT code divides it among the atoms, and another division would give other shares.", "zero_of_the_shifts": "The blank only adds HfO₂ to HfO₂, which should shift nothing, yet its vacuum step lies 0.26 ± 0.05 V from that of the stack with no layer, for an unknown cause. So the zero of these shifts is unsure by about that much, and those from the blank were mostly more negative than the measured ones. This layer's mean shift is negative from the blank and positive from the stack with no layer, so the calculation doesn't show which way it moves a threshold.", "threshold_shift_of_all_cells_V": {"mean": -0.105, "standard_error": 0.063, "cells": 127, "mean_from_the_stack_with_no_layer": 0.158}, "r2SCAN": {"vacuum_step_hafnia_less_silica_eV": -1.232, "slab_gap_eV": 3.178, "highest_filled_state_shares": {"O": 0.95, "Si": 0.0, "Hf": 0.05, "Ti": 0.0, "Y": 0.0}, "lowest_empty_state_shares": {"O": 0.2, "Si": 0.0, "Hf": 0.03, "Ti": 0.77, "Y": 0.0}, "threshold_shift_V": 0.225, "largest_force_left_eV_per_angstrom": 0.033, "dopants": {"Ti": {"effective_coordination_number": 4.22, "oxygen_bond_angstrom": 1.868, "share_of_its_oxygens_on_Si": 0.36, "share_of_its_oxygens_on_Hf": 0.6}, "Y": {"effective_coordination_number": 4.65, "oxygen_bond_angstrom": 2.234, "share_of_its_oxygens_on_Si": 0.64, "share_of_its_oxygens_on_Hf": 0.45}}, "Si_O_Si_bridges": 39, "oxygens_on_one_Si": 18, "O_O_bonds": 0}, "structure_from_the_learned_potentials": {"cell_angstrom": [10.5, 10.5, 29.0], "elements": "O Si O Si O O O O O O Si O Si O O O O Si O Si O O O Si O O Si O O O O Si Si Si O O Si O Si O O O O O O O Si Si Si O Si O Si Si O Si O O O O Si O Si Si O O O O O O Si O O Hf O O Hf Hf Hf Hf O Hf O O Hf O Hf Hf Hf Hf O Hf O O O Hf O O Hf Hf O O O O O O O O O O O Hf Hf O O O O O Hf O Hf Hf O Hf Hf O O O Hf O O O O O O O Hf O O O O O O O O Ti Ti Ti Ti O Ti O O O Y O O O O Y O O O O Ti O O", "tags": "01110011101001001010010001100110000011100011000111010000011110111111101121121222211212222111122112211222212212121121222121121112222112111112121111111111111111111111111", "positions_angstrom": [[3.092, 1.121, 7.615], [0.535, 9.5, 10.509], [5.198, 6.325, 9.897], [9.581, 2.548, 13.932], [2.183, 6.984, 5.824], [3.866, 6.94, 7.864], [9.917, 10.491, 11.103], [10.183, 8.318, 9.813], [1.698, 2.202, 9.611], [9.058, 6.115, 8.533], [1.94, 10.264, 12.854], [5.565, 9.463, 7.457], [1.804, 0.98, 8.58], [0.329, 6.019, 10.671], [3.583, 2.873, 5.801], [0.832, 9.074, 6.462], [8.239, 4.058, 10.61], [8.568, 6.41, 7.023], [1.654, 10.132, 9.499], [7.041, 9.083, 8.018], [3.903, 4.361, 8.098], [6.07, 5.156, 16.23], [1.005, 6.893, 8.135], [4.42, 4.039, 6.584], [9.868, 6.897, 6.133], [5.381, 1.261, 11.834], [5.222, 2.756, 11.238], [9.535, 0.22, 5.454], [8.294, 2.97, 8.084], [3.628, 2.993, 11.144], [8.733, 1.546, 14.85], [8.001, 0.454, 5.987], [0.483, 0.132, 6.189], [3.167, 1.306, 6.01], [6.786, 10.088, 5.249], [8.024, 4.979, 6.4], [6.143, 1.12, 17.771], [3.346, 3.92, 14.393], [0.23, 9.903, 15.596], [7.524, 7.674, 7.265], [7.779, 2.079, 5.808], [0.487, 0.898, 7.636], [6.892, 8.61, 9.552], [5.233, 8.605, 11.461], [7.997, 10.326, 7.516], [5.934, 3.531, 6.79], [3.774, 6.914, 6.22], [7.693, 2.901, 9.655], [2.083, 2.493, 11.146], [1.431, 9.111, 11.828], [7.532, 3.424, 6.732], [5.97, 2.692, 18.266], [3.947, 5.738, 8.971], [5.308, 9.598, 5.86], [4.627, 8.132, 5.508], [0.841, 7.464, 6.612], [4.285, 0.281, 5.442], [6.026, 2.963, 9.842], [3.493, 10.126, 13.284], [7.69, 0.056, 12.686], [8.664, 0.851, 11.628], [4.343, 5.45, 5.756], [10.362, 6.784, 9.298], [6.139, 7.54, 10.572], [7.192, 6.812, 11.529], [9.276, 2.159, 12.398], [1.272, 3.82, 11.572], [2.674, 5.521, 9.899], [1.139, 10.088, 14.26], [1.712, 0.873, 5.377], [1.729, 5.338, 11.178], [5.631, 3.987, 12.308], [3.776, 3.082, 21.744], [6.658, 8.372, 18.353], [2.843, 3.154, 18.114], [8.976, 8.329, 23.699], [1.34, 8.439, 18.494], [10.273, 3.078, 23.327], [2.362, 8.33, 22.226], [5.025, 3.078, 23.328], [6.496, 10.078, 21.937], [7.564, 10.462, 14.81], [7.101, 10.5, 18.488], [9.025, 6.577, 21.741], [9.04, 10.026, 19.594], [8.976, 1.331, 23.699], [10.273, 6.577, 23.327], [10.274, 10.077, 23.328], [7.61, 1.328, 22.223], [4.168, 2.981, 19.658], [2.608, 8.342, 20.107], [1.443, 4.664, 18.505], [10.402, 4.951, 19.806], [9.025, 10.077, 21.741], [3.727, 8.331, 23.702], [6.507, 4.864, 18.097], [0.563, 8.509, 16.439], [3.726, 4.835, 23.703], [2.36, 4.831, 22.227], [3.917, 6.711, 19.559], [5.748, 9.775, 14.218], [0.917, 4.828, 23.749], [3.726, 1.331, 23.701], [8.976, 4.83, 23.7], [1.248, 6.58, 21.938], [5.148, 6.227, 14.011], [9.026, 3.078, 21.74], [6.17, 8.327, 23.747], [8.425, 1.424, 20.052], [6.498, 3.078, 21.938], [0.34, 2.759, 18.652], [5.024, 10.077, 23.328], [9.462, 4.8, 16.178], [7.778, 8.303, 20.123], [6.169, 1.328, 23.75], [8.773, 8.876, 17.871], [1.247, 3.078, 21.94], [1.248, 10.08, 21.939], [7.611, 4.828, 22.223], [10.156, 6.32, 17.55], [2.36, 1.33, 22.227], [9.151, 6.549, 19.612], [10.364, 8.101, 19.822], [7.61, 8.329, 22.224], [1.617, 1.242, 18.013], [2.648, 4.789, 20.128], [6.826, 8.273, 16.22], [3.776, 10.079, 21.743], [5.024, 6.577, 23.327], [6.496, 6.578, 21.936], [3.776, 6.581, 21.743], [7.805, 4.79, 20.066], [7.724, 6.566, 18.146], [0.918, 8.328, 23.751], [9.035, 4.069, 14.228], [2.648, 1.248, 19.945], [9.133, 3.24, 19.592], [0.672, 2.574, 14.239], [8.432, 3.912, 17.641], [0.918, 1.328, 23.751], [5.263, 6.8, 17.945], [6.169, 4.827, 23.749], [0.282, 0.682, 16.525], [4.677, 0.4, 17.88], [1.825, 1.226, 12.119], [5.484, 6.949, 15.849], [4.157, 5.037, 13.215], [2.033, 3.063, 15.316], [9.184, 7.752, 16.51], [8.773, 6.433, 15.314], [4.089, 10.344, 19.753], [2.694, 1.559, 16.021], [2.675, 5.838, 12.41], [2.342, 6.566, 18.257], [7.707, 4.988, 12.38], [6.382, 0.933, 16.158], [2.559, 9.877, 17.792], [4.062, 7.994, 15.879], [5.051, 4.831, 19.536], [4.004, 10.143, 15.84], [9.216, 9.337, 15.169], [0.954, 4.255, 16.364], [0.38, 10.414, 19.028], [7.988, 1.415, 10.274], [5.238, 10.061, 12.52], [5.036, 8.647, 19.606], [5.129, 1.2, 20.217]]}, "structure_after_r2SCAN": {"cell_angstrom": [10.5, 10.5, 29.0], "elements": "O Si O Si O O O O O O Si O Si O O O O Si O Si O O O Si O O Si O O O O Si Si Si O O Si O Si O O O O O O O Si Si Si O Si O Si Si O Si O O O O Si O Si Si O O O O O O Si O O Hf O O Hf Hf Hf Hf O Hf O O Hf O Hf Hf Hf Hf O Hf O O O Hf O O Hf Hf O O O O O O O O O O O Hf Hf O O O O O Hf O Hf Hf O Hf Hf O O O Hf O O O O O O O Hf O O O O O O O O Ti Ti Ti Ti O Ti O O O Y O O O O Y O O O O Ti O O", "tags": "01110011101001001010010001100110000011100011000111010000011110111111101121121222211212222111122112211222212212121121222121121112222112111112121111111111111111111111111", "positions_angstrom": [[3.092, 1.121, 7.615], [0.615, 9.463, 10.428], [5.227, 6.284, 9.877], [9.763, 2.488, 13.769], [2.183, 6.984, 5.824], [3.866, 6.94, 7.864], [10.04, 10.51, 10.963], [10.199, 8.305, 9.784], [1.703, 2.223, 9.574], [9.058, 6.115, 8.533], [2.057, 10.252, 12.715], [5.565, 9.463, 7.457], [1.804, 0.98, 8.58], [0.332, 6.019, 10.672], [3.583, 2.873, 5.801], [0.832, 9.074, 6.462], [8.234, 4.047, 10.626], [8.568, 6.41, 7.023], [1.736, 10.094, 9.426], [7.041, 9.083, 8.018], [3.903, 4.361, 8.098], [6.334, 5.15, 15.95], [1.005, 6.893, 8.135], [4.42, 4.039, 6.584], [9.868, 6.897, 6.133], [5.424, 1.272, 11.75], [5.267, 2.764, 11.16], [9.535, 0.22, 5.454], [8.294, 2.97, 8.084], [3.677, 3.062, 11.076], [8.971, 1.428, 14.664], [8.001, 0.454, 5.987], [0.483, 0.132, 6.189], [3.167, 1.306, 6.01], [6.786, 10.088, 5.249], [8.024, 4.979, 6.4], [6.389, 1.11, 17.487], [3.573, 3.901, 14.265], [0.378, 9.919, 15.429], [7.524, 7.674, 7.265], [7.779, 2.079, 5.808], [0.487, 0.898, 7.636], [6.914, 8.606, 9.544], [5.211, 8.551, 11.378], [7.997, 10.326, 7.516], [5.934, 3.531, 6.79], [3.774, 6.914, 6.22], [7.714, 2.908, 9.637], [2.141, 2.526, 11.086], [1.528, 9.075, 11.73], [7.532, 3.424, 6.732], [6.229, 2.678, 17.995], [3.947, 5.738, 8.971], [5.308, 9.598, 5.86], [4.627, 8.132, 5.508], [0.841, 7.464, 6.612], [4.285, 0.281, 5.442], [6.051, 2.948, 9.756], [3.594, 10.088, 13.182], [7.825, 0.033, 12.531], [8.787, 0.848, 11.494], [4.343, 5.45, 5.756], [10.364, 6.768, 9.292], [6.164, 7.51, 10.532], [7.247, 6.821, 11.478], [9.459, 2.133, 12.236], [1.311, 3.825, 11.546], [2.677, 5.542, 9.896], [1.237, 10.152, 14.09], [1.712, 0.873, 5.377], [1.74, 5.356, 11.178], [5.709, 3.976, 12.212], [4.069, 3.053, 21.47], [6.92, 8.364, 18.082], [3.104, 3.121, 17.85], [9.27, 8.3, 23.424], [1.601, 8.392, 18.251], [10.567, 3.048, 23.052], [2.656, 8.301, 21.951], [5.319, 3.049, 23.054], [6.79, 10.049, 21.662], [7.728, 10.386, 14.606], [7.377, 10.481, 18.16], [9.319, 6.548, 21.466], [9.308, 10.001, 19.33], [9.27, 1.302, 23.424], [10.567, 6.548, 23.052], [10.568, 10.048, 23.053], [7.904, 1.299, 21.948], [4.445, 2.953, 19.383], [2.892, 8.306, 19.832], [1.706, 4.634, 18.262], [10.664, 4.926, 19.541], [9.319, 10.048, 21.467], [4.021, 8.302, 23.427], [6.772, 4.841, 17.815], [0.798, 8.517, 16.216], [4.02, 4.806, 23.428], [2.654, 4.802, 21.952], [4.179, 6.667, 19.293], [5.876, 9.738, 14.032], [1.211, 4.799, 23.474], [4.02, 1.302, 23.427], [9.27, 4.801, 23.425], [1.542, 6.551, 21.663], [5.314, 6.221, 13.793], [9.32, 3.049, 21.466], [6.464, 8.298, 23.472], [8.679, 1.394, 19.777], [6.792, 3.048, 21.663], [0.606, 2.727, 18.428], [5.318, 10.048, 23.053], [9.718, 4.776, 15.938], [8.041, 8.269, 19.846], [6.463, 1.299, 23.475], [9.034, 8.824, 17.627], [1.541, 3.049, 21.665], [1.542, 10.051, 21.664], [7.905, 4.799, 21.949], [10.426, 6.307, 17.294], [2.654, 1.3, 21.952], [9.406, 6.526, 19.338], [10.635, 8.056, 19.572], [7.904, 8.3, 21.949], [1.862, 1.202, 17.802], [2.938, 4.768, 19.857], [7.018, 8.299, 15.951], [4.069, 10.05, 21.468], [5.318, 6.548, 23.052], [6.79, 6.549, 21.662], [4.07, 6.552, 21.468], [8.074, 4.779, 19.785], [7.989, 6.553, 17.836], [1.212, 8.299, 23.476], [9.177, 3.99, 14.077], [2.934, 1.233, 19.692], [9.394, 3.21, 19.328], [0.854, 2.577, 14.082], [8.697, 3.885, 17.385], [1.212, 1.298, 23.476], [5.523, 6.785, 17.687], [6.463, 4.798, 23.474], [0.439, 0.675, 16.386], [4.93, 0.387, 17.627], [1.971, 1.212, 11.999], [5.683, 6.947, 15.617], [4.254, 5.05, 13.056], [2.242, 3.035, 15.142], [9.45, 7.705, 16.264], [9.02, 6.4, 15.06], [4.372, 10.312, 19.493], [2.87, 1.502, 15.811], [2.685, 5.848, 12.406], [2.612, 6.526, 17.993], [7.744, 5.023, 12.395], [6.578, 0.968, 15.872], [2.815, 9.842, 17.552], [4.239, 7.944, 15.664], [5.323, 4.81, 19.252], [4.175, 10.105, 15.631], [9.405, 9.295, 14.978], [1.194, 4.25, 16.159], [0.664, 10.36, 18.828], [8.036, 1.41, 10.193], [5.302, 10.043, 12.38], [5.311, 8.634, 19.337], [5.417, 1.174, 19.941]]}, "run_times": ["melt and quench of 2 cells with the learned potential PET-MAD, 64 runs (167 atoms): 3,027 to 7,310 s each on 4 vCPUs (AMD EPYC, Intel Xeon).", "r²SCAN relaxation, 128 runs (167 atoms): 113 to 884 s each on 16 vCPUs (AMD EPYC, Intel Xeon).", "HSE06 single point, 4 runs (167 atoms): 478 to 940 s each on 16 vCPUs (AMD EPYC, Intel Xeon)."]}